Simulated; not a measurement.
{"material": "amorphous Hf₅₅Ti₄₅ oxide", "nominal_atomic_percent": {"Hf": 18.33, "O": 66.67, "Ti": 15.0}, "how_its_cells_were_made": "The learned potential PET-MAD-S 1.6 cooled 6 melts of about 100 atoms (starting temperature 3800 to 4400 K) at 84 to 96 K/ps, with its pressure corrected to DFT's, to 45% of their starting temperature, and then to 300 K in a few ps. VASP, in r²SCAN+rVV10 without spin, then relaxed each glass's atoms and volume at 0 K. Springs kept the hot anions from pairing. So fast a quench leaves more disorder than a real glass has, and the composition may really crystallise or unmix.", "cell": "Number 3 of 6. One cell's values scatter about the glass's.", "atoms_in_the_cell": {"Hf": 19, "O": 68, "Ti": 15}, "structure": {"method": "A learned potential's quench, last relaxed in r²SCAN+rVV10 by our DFT code.", "cubic_cell_side_angstrom": 10.609, "positions_angstrom": {"Hf": [[5.26, 5.75, 8.97], [10.57, 7.67, 2.18], [8.17, 1.58, 4.62], [7.75, 8.9, 3.17], [5.84, 2.23, 9.53], [1.24, 1.47, 4.25], [3.79, 8.39, 3.48], [5.71, 3.18, 6.55], [8.67, 5.54, 10.07], [9.12, 6.52, 6.62], [7.94, 9.45, 7.44], [10.47, 8.28, 9.63], [4.98, 0.84, 3.64], [6.1, 6.55, 5.23], [0.36, 0.27, 7.5], [2.05, 5.39, 9.94], [7.8, 10.48, 10.46], [8.38, 2.7, 1.37], [0.6, 8.54, 5.16]], "O": [[10.43, 2.77, 1.28], [2.09, 3.75, 0.78], [7.1, 0.19, 3.57], [7.9, 2.93, 6.1], [1.76, 3.6, 8.81], [4.55, 7.7, 9.59], [4.08, 6.88, 4.72], [1.76, 8.3, 3.4], [6.96, 1.6, 0.51], [4.05, 10.04, 4.84], [3.56, 3.19, 6.38], [2.84, 9.82, 10.56], [4.89, 1.49, 7.74], [1.67, 7.38, 10.0], [9.62, 6.81, 8.58], [9.39, 9.97, 9.08], [7.25, 5.67, 8.63], [9.49, 7.19, 0.46], [5.85, 1.64, 5.27], [2.2, 1.09, 7.59], [10.0, 4.49, 3.64], [5.19, 4.5, 5.1], [8.84, 3.26, 9.84], [4.54, 7.38, 1.85], [6.25, 9.97, 6.58], [5.09, 6.39, 7.01], [0.26, 9.25, 0.91], [4.7, 3.86, 8.49], [3.85, 9.39, 7.75], [7.71, 3.04, 3.25], [0.99, 10.53, 5.56], [8.72, 6.95, 2.91], [7.87, 5.51, 5.18], [3.38, 2.0, 4.25], [1.69, 0.75, 2.37], [6.45, 6.45, 0.26], [4.11, 4.4, 2.63], [9.77, 9.03, 3.64], [0.72, 2.75, 5.69], [9.81, 8.75, 6.7], [2.14, 7.86, 6.29], [4.45, 9.96, 2.28], [5.51, 10.33, 10.4], [7.39, 0.85, 8.67], [10.49, 6.64, 5.17], [0.06, 4.88, 10.19], [1.72, 3.57, 3.48], [2.24, 5.12, 5.42], [1.05, 6.01, 1.91], [9.1, 0.64, 1.17], [8.4, 4.75, 1.38], [6.94, 3.23, 8.21], [9.99, 4.69, 6.8], [7.46, 7.7, 6.44], [9.92, 1.41, 3.75], [6.38, 5.72, 3.1], [0.88, 1.21, 10.18], [8.88, 0.6, 6.55], [4.49, 1.81, 1.91], [10.26, 2.08, 8.18], [6.15, 8.22, 4.05], [7.25, 9.05, 1.28], [7.17, 8.71, 9.29], [3.91, 5.36, 0.12], [2.95, 5.97, 8.22], [3.84, 1.97, 10.13], [1.23, 9.33, 8.46], [5.7, 3.8, 0.42]], "Ti": [[5.25, 5.74, 1.69], [4.62, 10.53, 6.65], [8.23, 5.2, 3.3], [3.16, 6.44, 6.42], [3.47, 3.86, 4.52], [0.19, 2.96, 9.82], [8.44, 2.22, 7.75], [3.09, 2.55, 8.04], [2.88, 8.7, 9.16], [3.95, 3.39, 1.02], [0.4, 0.53, 1.15], [5.96, 8.23, 10.6], [4.07, 0.31, 0.69], [0.38, 4.48, 5.34], [0.75, 4.24, 2.14]]}}, "density": {"method": "The volume that VASP's r²SCAN+rVV10 gave after the learned potential's quench.", "known_error": "It was 4% from the measured density (root mean square) in 45 oxide glasses and dense films.", "g_per_cm3": 7.23}, "thermal_conductivity": {"method": "Calculated by the harmonic theory of Allen and Feldman, in r²SCAN+rVV10 without spin, by our plane-wave PAW DFT code. That relaxed the cell's atoms again at its volume, to 0.003 eV/Å, and found its force constants by perturbation theory, at 500 eV and Γ. They were interpolated to 4×4×4 wavevectors, with the long-ranged forces of the Born charges. A mode's diffusivity sums its couplings to the others by the heat flux, and we gave that sum's delta function a Gaussian's standard deviation of 1.2 meV, which is four spacings of the lower half of the modes. The modes have Bose–Einstein statistics, and the structure is frozen at every temperature. Anharmonicity, the long free paths of sound waves, any electrons' heat and a film's interfaces are left out.", "known_error": "It usually reads low, and it failed its check on films. For about 55 bulk oxide glasses at room temperature, it gave a median 0.8 of the measured value, and 0.65 to 1.1 for eight in ten. About a quarter of those were measured as diffusivities, which we multiplied by our own heat capacities. For 19 oxide and nitride films the median was 0.8 too, but that range was 0.5 to 1.6, and it predicted the changes between one laboratory's films no better than assuming none. In–Zn and In–Ga–Zn oxides read 0.45 to 0.75, and no oxide of Hf or Zr could be checked. Other temperatures are nearly unchecked, and the cold values can be much lower still, as Si₃N₄'s was at 100 K.", "cautions": ["Some of these results are doubtful; see the notes after them."], "at_300_k_w_per_m_k": 0.948, "along_x_y_and_z_at_300_k_w_per_m_k": [0.927, 0.909, 1.01], "by_temperature_w_per_m_k": {"100 K": 0.441, "150 K": 0.627, "200 K": 0.768, "250 K": 0.873, "300 K": 0.948, "400 K": 1.04, "500 K": 1.1, "600 K": 1.13}, "notes_on_the_results": {"cautions": ["In this cell, some interpolated modes away from Γ are imaginary, and are left out."]}}, "dielectric_response": {"method": "Perturbation theory in r²SCAN+rVV10 by our DFT code, on a shifted 2×2×2 mesh, with the ions' part from the harmonic modes at Γ. One soft mode can dominate that part in a cell.", "known_error": "These weren't themselves checked against measurements. In 356 oxide cells both constants were a median 2% above those of a method in VASP, whose static constant erred by about 25% against measured oxides. That one was 1.6 to 1.8 times too high for five of nine films with much La or Zr, and only 0.4 to 0.6 of the four highest measured constants, those of Nb₂O₅, SrTa₂O₆, LaLuO₃ and a bismuth borate.", "electronic_dielectric_constant": 4.94, "static_dielectric_constant": 26.5, "mean_born_charges_e": {"Hf": 5.22, "O": -2.57, "Ti": 5.05}}, "run_times": ["r²SCAN+rVV10 relaxation, perturbation theory with a field and Allen–Feldman sums in our DFT code (102 atoms): 825 s on 16 vCPUs (AMD EPYC)."]}